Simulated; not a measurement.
{"formula": "Cd4TeSeS2", "space_group": "I-42m", "property": "point defect", "of": {"defect": "In on Cd's site"}, "method": {"name": "HSE06 supercell at one k-point, with the atoms held where r²SCAN+rVV10 left them after a search in PBEsol, and corrected for its size", "program": "VASP 6.6.1, with our DFT code for the band gap and the permittivities, and pydefect 0.10.1 for the correction", "known_error": "Twenty donors' levels were 0.13 eV from measured ones on average, but the eight deeper than 0.1 eV were 0.3 off and the worst 1.2."}, "notes": ["Charges from +1 to −1 were calculated, in a supercell of 48 atoms whose images lie 11.4 Å apart. There, at one mean-value k-point, away from Γ, VASP relaxed eleven defect structures with PBEsol, and then, with r²SCAN+rVV10, the best at each charge that the defect held. A relaxation stops, often at its first step in the second functional, once it is predicted to gain under 4 meV more in the first or 8 meV in the second, and that gain is counted. One that runs out of steps may have up to 50 meV left. The size correction (after Kumagai and Oba) uses a static permittivity of 9.8.", "Only the nearest neighbours are listed, so longer bonds may be left out.", "A shallow level's depth isn't the hybrid's own, since the model takes its mass and permittivity from the study in r²SCAN.", "The remaining notes are on the crystal's structure and ground state.", "Without spin–orbit coupling, a narrow gap in r²SCAN+rVV10 of a compound of Sb, Te, Hg or Tl can be too wide as well as too narrow.", "With spin–orbit coupling a gap in r²SCAN+rVV10 is usually too narrow, so it needn't be nearer the real one than the gap without."], "structure": {"cell": {"a": 6.09, "c": 12.104}, "sites": [["Cd", "8i", 0.2392, 0.2392, 0.3644], ["Te", "2a", 0, 0, 0], ["Se", "2b", 0, 0, 0.5], ["S", "4d", 0, 0.5, 0.25]], "relaxed_in": "r²SCAN+rVV10", "starting_structure": "a calculated one from the Alexandria database"}, "values": {"host_band_gap_eV": 1.59, "stable_charges": [1, 0], "transition_levels": [{"charges": "+1/0", "above_valence_band_eV": 1.57, "below_conduction_band_eV": 0.02, "kind": "shallow donor"}]}, "ground_state": {"method": "r²SCAN+rVV10", "program": "our DFT code", "energy_above_hull_meV_per_atom": 24, "magnetic_order": "none"}, "notes_on_the_results": {"notes": ["VASP then ran HSE06 on two of the defect's structures and on the perfect cell, with the atoms held. Those are the states that were stable in r²SCAN or might become so, and the hybrid hasn't tested any other charge. The valence-band top is the perfect cell's highest level, moved by r²SCAN's step from its k-point to the true top, and the gap of 1.6 eV is HSE06's by our DFT code. These values leave out spin–orbit coupling, which narrows the ground state's gap by 0.14 eV.", "As the Fermi level rises through the gap, the defect's charge goes from +1 to 0. (+1/0) is shallow: no deeper state of its electron was found, and a hydrogen-like model with a calculated band mass of 0.13 free-electron masses binds it by roughly 0.018 eV. No negative state was found to be stable in the gap.", "Counting from the valence-band top, the study from r²SCAN+rVV10's energies, in the same gap, has (+1/0) shallow, about 0.018 eV from the conduction-band bottom by a hydrogen-like model.", "At a charge of +1, it has 2 S at 2.51 Å, 1 Se at 2.58 Å and 1 Te at 2.73 Å, where Cd had 2 S at 2.56 Å, 1 Se at 2.63 Å and 1 Te at 2.78 Å."]}, "run_times": {"this_property": ["Our DFT code, r²SCAN single point, 2 runs (8 atoms): 6 s (75 k-points) and 24 s (200 k-points) on 4 vCPUs.", "Our DFT code, r²SCAN single point with band energies, 3 runs (8 atoms, 75 k-points): from 10 s (bands at 4 k-points) to 15 s (bands at 3 k-points) on 4 vCPUs (Intel Xeon), summing to 36 s.", "Our DFT code, HSE06 single point (8 atoms, 75 k-points): 44 s on 16 vCPUs (AMD EPYC).", "Our DFT code, r²SCAN DFPT Γ-point phonons, permittivity and Born charges with their ground state (8 atoms, 5×5×5 k-mesh, 8×8×8 k-mesh for the density and further k-points of its own for the field's response): 2.3 min on 16 vCPUs (AMD EPYC).", "pydefect, finite-size charge corrections, 14 runs: 2 to 3 s each on 4 vCPUs, summing to 39 s.", "Its runs, timed or not, include those on the perfect crystal, and the semilocal search for the defect's structures."]}}